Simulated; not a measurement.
{"formula": "Y2SnC", "space_group": "R-3m", "property": "electric field gradients and quadrupole couplings", "method": {"name": "r²SCAN", "program": "dft", "known_error": "In our tests on 74 crystals, 83 quadrupole couplings of various elements lay typically 10% from the measured ones, and within 25% four times in five, though small ones can be far off."}, "notes": ["The gradients are for atoms at rest. Vzz is the tensor's principal value of largest size.", "Spin–orbit coupling is left out, which can move the gradients at and beside Sn. In our tests it moved some heavy elements' by next to nothing, and Bi's in Bi₂Se₃ by over half."], "caution": "Some of these results are doubtful; see the notes after them.", "values": {"sites": {"Y": {"Vzz_1e21_V_per_m2": 1.4, "asymmetry": 0.0}, "Sn": {"Vzz_1e21_V_per_m2": -40.6, "asymmetry": 0.0}, "C": {"Vzz_1e21_V_per_m2": 0.45, "asymmetry": 0.0, "Vzz_axis": "along c"}}}, "structure": {"cell": {"a": 3.635, "c": 23.573}, "sites": [["Y", "6c", 0, 0, 0.2236], ["Sn", "3a", 0, 0, 0], ["C", "3b", 0, 0, 0.5]], "relaxed_in": "r²SCAN", "starting_structure": "a calculated one from the Alexandria database"}, "ground_state": {"method": "r²SCAN", "program": "dft", "energy_above_hull_meV_per_atom": 73, "magnetic_order": "none"}, "notes_on_the_results": {"notes": ["By Löwdin's projections, C's p orbital along the axis of Vzz holds 1.17 electrons, and the two across it 1.18 each on average. These counts move charge from anions to cations, so they compare only between sites with like neighbours, and to about 0.03 electron. In our tests an imbalance of under 0.2 electron followed the gradient poorly.", "At Y and Sn, a coarser mesh of k-points may change the gradient by up to a quarter, or by 0.04 × 10²¹ V/m² where it is small."]}, "run_times": {"this_property": ["r²SCAN single point with electric field gradients, 2 runs (4 atoms): 9 s (5,488 k-points) and 16 s (12,500 k-points) on 16 vCPUs (Intel Xeon).", "r²SCAN single point (4 atoms, 2,700 k-points): 36 s on 4 vCPUs (Intel Xeon).", "Together these used 9.1 vCPU-minutes."]}}